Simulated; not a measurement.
{"formula": "PbTi2O6", "space_group": "C2/m", "property": "point defect", "of": {"defect": "Tb on Pb's site"}, "method": {"name": "r²SCAN supercell at one k-point, searched from several starting structures in PBEsol, relaxed in VASP, given its energies by single points in our DFT code, corrected for its size, and set against HSE06's band edges, with the 4f electrons of Tb held in the core, as many as Tb³⁺ has", "program": "VASP 6.6.1 for the supercells' structures, with our DFT code for their energies, our DFT code for the band edges and the permittivity, and pydefect 0.10.1 for the correction", "known_error": "This sort of defect wasn't checked systematically, but donors' levels deeper than 0.1 eV were 0.4 eV from measured ones on average, and anion vacancies' 0.6 eV; any level at which the 4f shell of Tb gains or loses an electron is missing, and so is any charge that needs one; formation energies were 0.5 eV off for Schottky and Frenkel pairs, nearly all in halides, and a like calculation of neutral oxygen vacancies was 0.8 eV off. All those tests but the oxygen vacancies' had VASP's energies for the supercells, and not our DFT code's. The cells weren't relaxed again in our DFT code, which would usually change the energies only slightly."}, "notes": ["Charges from +3 to −1 were calculated, in a supercell of 72 atoms whose images lie 9.8 Å apart. There, at one mean-value k-point, away from Γ, VASP relaxed 15 defect structures with PBEsol, and then, with r²SCAN, the best at each charge that the defect held. A relaxation stops, often at its first step in the second functional, once it is predicted to gain under 4 meV more in the first or 8 meV in the second, and that gain is counted. One that runs out of steps may have up to 50 meV left. The size correction (after Kumagai and Oba) uses a static permittivity of 19 to 50 by axis.", "The 4f electrons of Tb are held in the core, so any band edge, level or trapping that they would bring is left out.", "The remaining notes are on the crystal's structure and ground state.", "The gap in r²SCAN is typically 20 to 30% too narrow, by our tests."], "caution": "Some of these results are doubtful; see the notes after them.", "values": {"host_band_gap_eV": 2.22, "stable_charges": null, "transition_levels": [{"charges": "+2/+1", "above_valence_band_eV": null, "below_conduction_band_eV": null}, {"charges": "+1/-1", "above_valence_band_eV": null, "below_conduction_band_eV": null}], "formation_energy_with_fermi_level_at_valence_band_top_eV": {"+2": null, "+1": null, "-1": 1.71}, "formation_energy_with_fermi_level_in_mid_gap_eV": 0.6, "growth_for_these_energies": {"chemical_potentials_from_elements_at_0_K_eV": {"Tb": -10.12, "Pb": -2.77}, "in_equilibrium_with": ["the phases into which the crystal would decompose, in its place", "solid PbO₂ from the Materials Project", "solid TiO₂ from the Materials Project", "solid PbTi₃O₇ from the Materials Project", "solid Tb₂Ti₂O₇ from the Materials Project"]}, "unpaired_electrons_outside_4f_shells": {"+2": null, "+1": null, "-1": 0}}, "structure": {"cell": {"a": 9.827, "b": 3.657, "c": 6.711, "beta": 115.84}, "sites": [["Pb", "2a", 0, 0, 0], ["Ti", "4i", 0.177, 0, 0.6155], ["O", "4i", 0.0156, 0, 0.6932], ["O", "4i", 0.2899, 0, 0.4145], ["O", "4i", 0.3484, 0, 0.8946]], "relaxed_in": "r²SCAN", "starting_structure": "a calculated one, made by putting other elements into a structure from the Materials Project or the Crystallography Open Database and relaxing it with the learned potential PET-OMat"}, "ground_state": {"method": "r²SCAN", "program": "our DFT code", "energy_above_hull_meV_per_atom": 17, "magnetic_order": "none"}, "notes_on_the_results": {"notes": ["Aligned by the mean electrostatic potential, HSE06's valence-band top lies 0.57 eV below r²SCAN's, and its conduction-band bottom 0.27 eV above r²SCAN's, whose gap is 1.38 eV with the supercell's settings. These values leave out spin–orbit coupling, which widens the ground state's gap by 0.02 eV. Unless it is said below, a deep level stays put while those edges move, so its depth changes by that edge's shift.", "The formation energies and levels are from single points in our DFT code with r²SCAN, at the same k-point, on the structures that VASP relaxed: the perfect cell's and the defect's at charges of +2, +1, 0 and −1, and also as the trapped hole distorts it. The elements' energies are our DFT code's too, as the chemical potentials are. The structures, the spins, the orbitals that decide which states count and the relaxation that follows a capture are VASP's. So are r²SCAN's own gap and band edges above. Our DFT code holds the 4f electrons of Tb in the core too, with an f projector that was set by agreement with VASP.", "At a charge of −1, it has 7 O at 2.22 to 2.51 Å, where Pb had 6 O at 2.13 to 2.27 Å. At a charge of +2, with one unpaired electron and 86% of the atoms' spin on two O, it has 6 O at 2.10 to 2.45 Å, where Pb had 6 O at 2.13 to 2.27 Å (of which 1 O is now 2.57 Å away), and one O atom has moved 0.7 Å towards the defect's site, and two O have formed a bond of 1.35 Å.", "By these energies the crystal can't form from O₂ at 1000 K and 1 bar (−1.10 eV for O), so, of the growths that its competing phases allow, the one that needs the least of that gas is taken, whether or not it is the best. The competing phases have Tb only as trivalent, so a real phase with another valence could raise the defect's least cost. These energies put the crystal 17 meV per atom above its competing phases of other formulas, which is within the functional's error, so it is taken as level with them, which narrows the chemical potentials' range or fixes them.", "The following capture's numbers are only for information, and aren't settled, since one of its two states is never stable. At a charge of 0 the defect can capture an electron from the conduction-band bottom, which frees 1.76 eV. The atoms then move, by 2.5 amu^½ Å in mass-weighted distance, and give 1.02 eV to phonons, so the emission peaks at 0.74 eV. Of that relaxation, 0.26 eV is the correction for the cell's size, mostly for the ions' polarisation beyond it. The motion and its forces are only those within the cell. By the forces that set off that motion, the phonons' mean energy is 50 meV, and so the Huang–Rhys factor is 21. That makes the band 0.53 eV wide at half its height in the cold, and 0.62 eV at 300 K. The two states' parabolas cross 0.13 eV up, which is the classical barrier to capture without light. Any error in HSE06's gap passes into these energies. This capture is at the level (0/−1), 0.46 eV above the valence-band top and 1.76 eV below the conduction-band bottom. That isn't among the levels above, since the state at a charge of 0 misses being stable by 0.19 eV where it comes nearest. In that state the hole traps itself. 77% of its orbital is on one O. The O's bond to Ti, of 1.84 Å, lengthens by 0.27 Å, its bond to Pb, of 2.21 Å, lengthens by 0.06 Å, and its bond to Tb, of 2.45 Å, lengthens by 0.07 Å.", "The closed shell at a charge of +1 came out unstable beside a stable open one, from whose structure it wasn't started. So a lower form or spin of it may have been missed, and its energy and levels aren't settled.", "With the Fermi level at the valence-band top, the formation energy is 1.25 eV at a charge of 0. By these runs that charge is never stable.", "With the Fermi level near enough to the valence-band top, or less than 0.51 eV below the conduction-band bottom, its energy is below zero, so it would form until it had pushed the Fermi level back.", "Its structure at a charge of +1 isn't described here, and may differ by bonds that are broken or made. Only the nearest neighbours are listed, so longer bonds may be left out.", "With two or more holes, this defect may have a lower structure than the search found, since two O atoms can then bond, and not every pair was tried. So the values that this is likeliest to change aren't given, and the others are for the structures that were found."]}, "run_times": {"this_property": ["Our DFT code, r²SCAN single point, 2 runs: 9 s (9 atoms, 100 k-points) and 16 s (72 atoms, 1 k-point) on 4 vCPUs (Intel Xeon).", "Our DFT code, r²SCAN single point, 5 runs (72 atoms, 1 k-point): from 8 s (charged cell) to 26 s (spin-polarised) on 16 vCPUs (Intel Xeon), summing to 90 s.", "Our DFT code, HSE06 single point with band energies (9 atoms, 144 k-points, bands at 1 k-point): 53 s on 16 vCPUs (AMD EPYC).", "Our DFT code, r²SCAN single point with band energies (9 atoms, 225 k-points, bands at 4 k-points): 12 s on 4 vCPUs (AMD EPYC).", "Our DFT code, r²SCAN DFPT Γ-point phonons, permittivity and Born charges with their ground state (9 atoms, 144 k-points, further k-points of its own for the field's response): 31 s on 16 vCPUs (AMD EPYC).", "pydefect, finite-size charge corrections, 28 runs: 2 to 4 s each on 4 vCPUs, summing to 66 s.", "Our DFT code, r²SCAN single point with band energies (9 atoms, 225 k-points, bands at 18 k-points): 36 s on 4 vCPUs (Intel Xeon).", "Its runs, timed or not, include those on the perfect crystal, and any on an element, but not those behind its hull of competing phases."]}}